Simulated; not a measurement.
{"formula": "MgSe", "space_group": "Fm-3m", "property": "Raman spectrum", "method": {"name": "harmonic modes at Γ, from force constants and Born charges by perturbation theory in r²SCAN", "program": "The DFT code, with our own scripts for the modes and their symmetries", "known_error": "In our tests on 40 insulators, half of 110 measured Raman lines were met within 1.4%, and nine in ten within 7%."}, "notes": ["The remaining notes are on the crystal's structure and ground state.", "A real form can lie above another if it is made at high pressure or temperature. DFT can also misrank two forms, as r²SCAN puts rutile above anatase, and hcp Co above bcc.", "The gap in r²SCAN is typically 20 to 30% too narrow, by our tests."], "structure": {"cell": {"a": 5.473}, "sites": [["Mg", "4a", 0, 0, 0], ["Se", "4b", 0.5, 0.5, 0.5]], "relaxed_in": "r²SCAN", "starting_structure": "a measured one from the Crystallography Open Database"}, "values": {"lines_allowed_by_symmetry": 0, "strongest_line_cm-1": null, "strongest_line_percent_of_area": null, "strongest_line_efficiency_1e-9_per_cm_per_sr": 0, "total_efficiency_1e-9_per_cm_per_sr": 0, "lines": [], "optical_modes_by_where_symmetry_allows_them": {"infrared": "T1u"}, "mean_electronic_permittivity": 5.76}, "measured": ["Measured: electronic permittivity 5.95 (rock-salt)."], "ground_state": {"method": "r²SCAN", "program": "dft", "energy_above_hull_meV_per_atom": 11, "magnetic_order": "none"}, "notes_on_the_results": {"notes": ["There is no first-order Raman line. Weaker scattering by pairs of phonons isn't calculated.", "A separate calculation of its harmonic spectrum, by frozen waves, found no imaginary mode at its own wavevectors.", "The remaining notes are on the crystal's structure and ground state.", "The crystal lies 11 meV per atom above another structure of this formula, one from the Materials Project in space group P6_3mc."]}, "run_times": {"this_property": ["r²SCAN DFPT Γ-point phonons, permittivity and Born charges with their ground state (2 atoms, 6×6×6 k-mesh, further k-points of its own for the field's response): 9 s on 4 vCPUs (Intel Xeon)."]}}